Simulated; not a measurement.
{"formula": "BaPd4As2", "space_group": "Cmmm", "property": "relaxed structure and formation energy", "method": {"name": "r²SCAN", "program": "dft", "known_error": "On compounds other than oxides and halides in our tests, it missed measured formation enthalpies by 0.06 eV per atom and volumes by 1.6% on average. Its competing phases and elements may have used any of our builds. Put on one zero, their energies agreed within 0.13 meV per atom in nine of ten, but about one magnetic run in fifty ended in another state."}, "notes": ["A learned potential took the relaxation's first steps, and DFT finished it. No distortion of lower symmetry was looked for, except any that an order of spins or orbitals brings, so the crystal may be unstable against one.", "The hull is built from a list of measured and predicted phases of these elements, in the same method. Most of those were relaxed by a learned potential and then loosely by DFT, which in a few left the potential's cell as it was.", "In our tests the cohesive energies of 22 transition metals missed by 0.4 eV per atom on average, and a compound carries its elements' errors in proportion.", "The states at the Fermi level are averaged over about 0.1 eV.", "A label such as Pd1 counts that element's sites, in the structure's order.", "The formation energy is relative to bcc Ba, fcc Pd (ferromagnetic in r²SCAN, unlike the real metal; the moments lower that metal by about 10 meV per Pd atom) and black As (not its usual form).", "Our list of phases has no other structure of this formula, so none was compared."], "structure": {"cell": {"a": 4.483, "b": 14.028, "c": 4.517}, "sites": [["Ba", "2a", 0, 0, 0], ["Pd", "4i", 0, 0.311, 0], ["Pd", "4j", 0, 0.1896, 0.5], ["As", "4j", 0, 0.3816, 0.5]], "relaxed_in": "r²SCAN", "before_relaxation": {"source": "a calculated one from the Alexandria database", "space_group": "Cmmm", "cell": {"a": 4.525, "b": 14.043, "c": 4.561}, "sites": [["Ba", "2a", 0, 0, 0], ["Pd", "4i", 0, 0.3118, 0], ["Pd", "4j", 0, 0.1888, 0.5], ["As", "4j", 0, 0.3833, 0.5]]}}, "values": {"formation_energy_eV_per_atom": -0.672, "energy_above_hull_meV_per_atom": 37, "cohesive_energy_eV_per_atom": 4.13, "band_gap_eV": 0.0, "states_at_fermi_level_per_eV_per_atom": 0.52, "unenhanced_sommerfeld_coefficient_mJ_per_K2_per_mol_of_atoms": 1.22, "density_g_per_cm3": 8.33, "volume_Å3_per_atom": 20.29, "magnetic_order": "none", "dimensions_of_bonding": 3, "is_polar": false, "nearest_neighbours_Å": {"Pd–As": 2.45, "Ba–Pd": 3.47}, "neighbours": {"Ba": "8 Pd (4 at 3.47 and 4 at 3.49 Å) and 8 As at 3.59 Å [distorted BaAs₈ cube]", "Pd1": "2 As at 2.47 Å (133° apart), 4 Pd (2 at 2.82 and 2 at 2.83 Å) and 2 Ba at 3.47 Å [4 more Pd at 3.18 Å]", "Pd2": "3 As (2 at 2.45 and 1 at 2.69 Å), 4 Pd (2 at 2.81 and 2 at 2.83 Å) and 2 Ba at 3.49 Å [4 more Pd at 3.18 Å]", "As": "5 Pd (2 at 2.45, 2 at 2.47 and 1 at 2.69 Å) and 4 Ba at 3.59 Å"}, "lowest_mixture_of_other_formulas": [{"formula": "BaPd5As3", "space_group": "Cmcm", "share_of_atoms": 0.643, "formation_energy_eV_per_atom": -0.675, "structure_is_from": "Alexandria"}, {"formula": "BaPd3As", "space_group": "I4_1md", "share_of_atoms": 0.357, "formation_energy_eV_per_atom": -0.769, "structure_is_by_analogy": true}], "energy_above_that_mixture_meV_per_atom": 37}, "notes_on_the_results": {"notes": ["Through its 8 As, Ba shares faces with 4 Ba, edges with 4 Ba and 8 Pd, and corners with 24 Pd. Through its 2 As, Pd1 shares edges with 2 Ba, and corners with 4 Ba and 8 Pd (Pd–As–Pd 66 to 133°). Through its 3 As, Pd2 shares edges with 2 Ba and 2 Pd, and corners with 8 Ba and 8 Pd (Pd–As–Pd 66 to 132°).", "No lower state came from starting with parallel spins."]}, "run_times": {"relaxation_and_ground_state": ["The learned potential PET-MAD, first guess at the structure, which DFT may not use (7 atoms): 19 s on 4 vCPUs (Intel Xeon).", "r²SCAN single point, 5 runs (7 atoms): from 9 s (216 k-points, light settings) to 23 s (648 k-points) on 4 vCPUs, summing to 65 s.", "r²SCAN relaxation (7 atoms, 270 k-points, 6 steps): 8 s on 16 vCPUs (AMD EPYC).", "r²SCAN single point with band energies (7 atoms, 288 k-points, bands at 261 k-points): 29 s on 16 vCPUs (Intel Xeon).", "Together these used 15 vCPU-minutes."]}}